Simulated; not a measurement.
{"formula": "C8H7BrO2", "space_group": "P2_1", "property": "relaxed structure and formation energy", "method": {"name": "r²SCAN+rVV10", "program": "dft", "known_error": "On molecular and organic crystals with hydrogen in our tests, none with a Hubbard U, it put 14 formation energies 0.1 eV per atom below their measured enthalpies, and made volumes 5% too small, on average. Its competing phases and elements may have used any of our builds. Put on one zero, their energies agreed within 0.13 meV per atom in nine of ten, but about one magnetic run in fifty ended in another state."}, "notes": ["The hull is built from a list of measured and predicted phases of these elements, in the same method. Most of those were relaxed by a learned potential and then loosely by DFT, which in a few left the potential's cell as it was.", "The formation energy leaves out zero-point energy, which matters with so much hydrogen.", "The cohesive energy is relative to free atoms, and not to free molecules.", "An organic compound can lie far above the hull and still keep, since its bonds change only over high barriers.", "The groups are judged by their atoms' distances, and leave out bonds to metals.", "A label such as C1 counts that element's sites, in the structure's order.", "The formation energy is relative to graphite, H₂ molecules, O₂ molecules and solid Br₂.", "Our list of phases has no other structure of this formula, so none was compared.", "In a crystal of molecules, the gap in r²SCAN+rVV10 was typically 35 to 45% narrower than by G₀W₀ in our tests."], "structure": {"cell": {"a": 4.548, "b": 5.292, "c": 15.357, "beta": 94.69}, "sites": [["C", "2a", 0.0186, 0, 0.2589], ["C", "2a", 0.0588, 0.8503, 0.333], ["C", "2a", 0.0931, 0.1247, 0.659], ["C", "2a", 0.1883, 0.4274, 0.8077], ["C", "2a", 0.2979, 0.0537, 0.7264], ["C", "2a", 0.3496, 0.8132, 0.0567], ["C", "2a", 0.3504, 0.2048, 0.8007], ["C", "2a", 0.4194, 0.6301, 0.1307], ["H", "2a", 0.0142, 0.8617, 0.9708], ["H", "2a", 0.0566, 0.0098, 0.6008], ["H", "2a", 0.1431, 0.1722, 0.2525], ["H", "2a", 0.2195, 0.5469, 0.8651], ["H", "2a", 0.2952, 0.9972, 0.0839], ["H", "2a", 0.4224, 0.8807, 0.7211], ["H", "2a", 0.4472, 0.3398, 0.9765], ["O", "2a", 0.1189, 0.7192, -0.0005], ["O", "2a", 0.2885, 0.428, 0.1328], ["Br", "2a", 0.3186, 0.9678, 0.4274]], "relaxed_in": "r²SCAN+rVV10", "before_relaxation": {"source": "a measured one from the Crystallography Open Database", "space_group": "P2_1", "cell": {"a": 4.687, "b": 5.372, "c": 15.9, "beta": 97.38}, "sites": [["C", "2a", 0.008, 0, 0.2617], ["C", "2a", 0.0455, 0.8613, 0.3346], ["C", "2a", 0.1081, 0.1415, 0.658], ["C", "2a", 0.1951, 0.4279, 0.805], ["C", "2a", 0.3093, 0.0705, 0.7253], ["C", "2a", 0.3449, 0.8119, 0.0596], ["C", "2a", 0.3561, 0.2117, 0.7991], ["C", "2a", 0.4177, 0.6316, 0.1321], ["H", "2a", 0.048, 0.8346, 0.974], ["H", "2a", 0.0762, 0.045, 0.6092], ["H", "2a", 0.1184, 0.142, 0.2569], ["H", "2a", 0.2242, 0.5243, 0.8539], ["H", "2a", 0.2881, 0.9705, 0.0814], ["H", "2a", 0.415, 0.9256, 0.7211], ["H", "2a", 0.4869, 0.3391, 0.9689], ["O", "2a", 0.1186, 0.7165, 0.0014], ["O", "2a", 0.296, 0.4336, 0.1325], ["Br", "2a", 0.3071, 0.9738, 0.4271]]}}, "values": {"formation_energy_eV_per_atom": -0.214, "energy_above_hull_meV_per_atom": 235, "cohesive_energy_eV_per_atom": 4.95, "band_gap_eV": 3.01, "gap_is_direct": false, "least_direct_gap_eV": 3.28, "density_g_per_cm3": 1.94, "volume_Å3_per_atom": 10.23, "magnetic_order": "none", "covalent_groups_of_non_metals_per_formula_unit": {"C8H7BrO2": 1}, "dimensions_of_bonding": 0, "is_polar": true, "nearest_neighbours_Å": {"H–O": 0.98, "C–H": 1.08, "C–O": 1.23, "C–C": 1.39, "C–Br": 1.9}, "neighbours": {"C1, C3, C4 and C5": "1 H at 1.08 Å and 2 C at 1.39 to 1.40 Å (C–C–C 118 to 121°)", "C2": "2 C at 1.39 Å (122° apart) and 1 Br at 1.90 Å", "C6": "2 H at 1.10 Å (107° apart), 1 O at 1.40 Å and 1 C at 1.51 Å (O–C–C 110°)", "C7": "3 C (2 at 1.40 and 1 at 1.48 Å)", "C8": "1 O at 1.23 Å and 2 C at 1.48 and 1.51 Å", "H1": "1 O at 0.98 Å, facing 1 O at 2.05 Å (O–H···O 139°)", "H2, H3, H4, H5, H6 and H7": "1 C at 1.08 to 1.10 Å", "O1": "1 H at 0.98 Å and 1 C at 1.40 Å", "O2": "1 C at 1.23 Å", "Br": "1 C at 1.90 Å"}, "lowest_mixture_of_other_formulas": [{"formula": "C", "share_of_atoms": 0.417}, {"formula": "(H3O)Br·2H2O", "space_group": "Cc", "share_of_atoms": 0.306, "formation_energy_eV_per_atom": -0.978, "structure_is_from": "the Materials Project"}, {"formula": "CH4", "space_group": "I-43m", "share_of_atoms": 0.139, "formation_energy_eV_per_atom": -0.258, "structure_is_from": "the Materials Project"}, {"formula": "(H3O)Br", "space_group": "R3m", "share_of_atoms": 0.139, "formation_energy_eV_per_atom": -0.827, "structure_is_from": "the Materials Project"}], "energy_above_that_mixture_meV_per_atom": 235}, "measured": ["Measured at 298 K: a = 4.687 Å, b = 5.372 Å, c = 15.900 Å and β = 97.38° (Wu et al., RSC Adv., 2014; COD 7218384). The relaxed volume is 7.2% smaller. In the measured cell, the relaxed fractional coordinates put every atom but H within 0.10 Å of its measured place, and every H within 0.24 Å. A measured place of H is often rough, above all where it was found with X-rays, which hardly see H and put it too near the atom that it is bonded to.", "Measured: volume 11.03 Å³/atom (298 K, diffraction)."], "notes_on_the_results": {"notes": ["DFT reaches this structure both by itself and after a learned potential has taken the relaxation's first steps. No distortion of lower symmetry was looked for, except any that an order of spins or orbitals brings, so the crystal may be unstable against one.", "Its volume ends 7% smaller than in the measured structure from which it began. The calculation leaves out thermal and zero-point expansion.", "The strongest bonds, judged by their lengths, form separate C₈H₇O₂Br groups, and the shortest contact between those is H–O at 2.05 Å. Between atoms other than H it is O–O at 2.86 Å.", "No moments survive from a start with parallel spins.", "The band gap is indirect, from the zone-boundary point k = (0.5, 0, −0.5) to the zone-boundary point k = (0, 0.5, 0). The least direct gap lies at a point near k = (0.5, 0.45, −0.45). Here k is in the reciprocal axes of the conventional cell."]}, "run_times": {"relaxation_and_ground_state": ["The learned potential PET-MAD, first guess at the structure, which DFT may not use (36 atoms): 20 s on 4 vCPUs (AMD EPYC).", "r²SCAN+rVV10 single point, 2 runs (36 atoms, 24 k-points, spin-polarised): 11 s each on 16 vCPUs (AMD EPYC).", "r²SCAN+rVV10 relaxation, 5 runs (36 atoms): from 10 s (18 k-points, 3 steps) to 24 s (16 k-points, 13 steps) on 16 vCPUs (AMD EPYC), summing to 84 s.", "r²SCAN+rVV10 single point with band energies, 3 runs (36 atoms, 24 k-points): from 9 s (bands at 49 k-points) to 14 s (bands at 50 k-points) on 16 vCPUs (AMD EPYC), summing to 37 s.", "Together these used 39 vCPU-minutes."]}}